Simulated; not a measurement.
{"formula": "Pb3Te2At2", "space_group": "C2/m", "property": "refractive index and optical absorption", "method": {"name": "r²SCAN+rVV10 by independent particles, moved to HSE06's gap, without excitons, local fields, phonons or spin–orbit coupling", "program": "dft", "known_error": "In our test on PbTe, whose gap spin–orbit coupling nearly closes, this method falsely made it a solar cell of 28% efficiency."}, "notes": ["If p, d or f levels of Pb, Te and At form a band edge, spin–orbit coupling mixes them, which can brighten a weak or forbidden transition, though not one that parity forbids, and can shrink the spread between polarisations.", "The onsets share the error of HSE06's gap. In our tests on ten halides of Tl or Pb, HSE06 without spin–orbit coupling missed the measured gap by 0.3 eV on average, either way.", "In our tests on five halides of Tl or Pb, HSE06's gap with the coupling was 0.4 to 1.0 eV narrower than the measured one.", "Coordinates of k are in the reciprocal axes of the conventional cell.", "The remaining notes are on the crystal's structure and ground state.", "Nearly all the compounds of At from which the hull is built are copies of like elements' compounds, so a missing competing phase is likelier than usual.", "Spin–orbit coupling, left out unless a result names it, is strong in At. In our r²SCAN tests it raised four astatides' formation energies by 0.2 eV per At atom, lowered KAtF₄'s by as much, and narrowed the astatides' gaps by up to 0.9 eV.", "The ground state's two gaps alone don't show whether spin–orbit coupling has inverted the bands.", "Without spin–orbit coupling, the gap in r²SCAN+rVV10 of a compound of Pb, Bi or Po can be far wider than the real one, as it is in PbTe and Bi₂Te₃.", "With spin–orbit coupling a gap in r²SCAN+rVV10 is usually too narrow, unless the bands are inverted, so it needn't be nearer the real one than the gap without."], "caution": "Some of these results are doubtful; see the notes after them.", "values": {"refractive_index_at_long_wavelengths": 3.51, "electronic_permittivity": 12.3, "refractive_index_at_589_nm": 5.06, "refractive_index_at_589_nm_by_polarisation": {"at 21° from c": 4.21, "at 13° from a": 5.13, "along b": 5.74}, "birefringence_at_long_wavelengths": 0.376, "birefringence_at_589_nm": 1.521, "abbe_number": null, "onset_of_direct_absorption_at_1_per_μm_eV": 1.72, "onset_above_band_gap_eV": 0.23, "onset_of_direct_absorption_at_10_per_μm_eV": 2.09, "direct_absorption_at_589_nm_per_μm": 11, "efficiency_of_an_ideal_solar_cell_0.5_μm_thick_by_direct_absorption_percent": 24.7}, "structure": {"cell": {"a": 15.177, "b": 4.581, "c": 8.041, "beta": 98.43}, "sites": [["Pb", "2a", 0, 0, 0], ["Pb", "4i", 0.2559, 0, 0.776], ["Te", "4i", 0.3737, 0, 0.1233], ["At", "4i", 0.1141, 0, 0.3825]], "relaxed_in": "r²SCAN+rVV10", "starting_structure": "a guess, made by putting other elements into another crystal's structure, with its cell estimated from like compounds, by learned potentials and a fit to DFT's volumes"}, "ground_state": {"method": "r²SCAN+rVV10", "program": "dft", "energy_above_hull_meV_per_atom": 28, "magnetic_order": "none"}, "notes_on_the_results": {"notes": ["Spin–orbit coupling takes much of HSE06's gap, so this spectrum, which lacks it, may be far from the real one.", "Every transition is moved up by 0.19 eV, which makes the least direct gap 1.54 eV, as in HSE06. The band gap in HSE06 is 1.50 eV, and without phonons nothing is absorbed between the two.", "The transition across r²SCAN+rVV10's least direct gap, at a point near k = (0.83, 0, 0.19), is weak: its Kane energy 2|p|²/m is 0.76 eV, as a mean over polarisations. The first transition at that point whose mean Kane energy is 1 eV or more lies 0.51 eV higher.", "Some polarisation reaches 1 per μm at 1.63 eV, and at 2.01 eV all of them do, a spread of 0.38 eV. The first polarisation lies at 27° from a and the last at 24° from c, 78° apart.", "Up to 9 eV, the mean ε₂, smoothed by 0.1 eV, has peaks of 28 at 2.8 eV and 4.2 at 7.1 eV.", "Light of 589 nm lies above the direct gap, so the index there is the real part of a complex one, which we haven't tested and which can change fast with the wavelength. The mean index rises by 1.3373 from 656 to 486 nm, for an Abbe number of 3.0, which doesn't count, since the crystal absorbs at or near those wavelengths.", "Sunlight (AM1.5G) offers 29.1 mA/cm² above the band gap of 1.50 eV, of which a film 500 nm thick on a mirror, with no reflection at its front, absorbs 22.6. With only the radiative loss of a perfect absorber with that gap, a film's efficiency would be 24.7%.", "Spin–orbit coupling, which is left out, narrows the least direct gap by 0.88 eV, and may move the onsets by as much. A solar cell's efficiency could be far from this one.", "Spin–orbit coupling may invert these bands, which would make this spectrum's edge false."]}, "run_times": {"this_property": ["HSE06 single point with band energies (7 atoms, 72 k-points, bands at 5 k-points): 55 s on 16 vCPUs (Intel Xeon).", "r²SCAN+rVV10 single point with independent-particle optics, 2 runs (7 atoms, 72 k-points): 53 s (1 k-point for the optics, 13 empty bands) and 12 min (47 empty bands, k·p interpolation between the k-points) on 4 vCPUs (Intel Xeon).", "Together these used 68 vCPU-minutes."]}}